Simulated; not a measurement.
{"title": "HF turning OH into H₂O, with a second HF as the proton's relay, on hydroxylated rutile SnO₂(110), with 4.7 terminal OH and 4.7 bridging OH per nm²", "sort": "an anion's removal by an acid", "process": "chemical etching, by neutral molecules or atoms in a vacuum, with no ions, light or solvent", "equation": "*Sn + *OH + HF(g) + HF(g) → *Sn–F + HF(g) + H₂O(g)", "notation": "A star marks an atom that is bound to the rest of the solid, a dot a dangling bond, and (g) one molecule or atom in the gas.", "surface": "hydroxylated rutile SnO₂(110), with 4.7 terminal OH and 4.7 bridging OH per nm².", "molecules": ["HF, hydrogen fluoride"], "series": [{"series": "A molecule parts over two of the surface's atoms (the etchant: HF; the surface: hydroxylated rutile SnO₂(110), with 4.7 terminal OH and 4.7 bridging OH per nm²; the atoms to which its halves are drawn: Sn and OH)", "what_changes": "the proton's relay", "here": "HF"}, {"series": "A molecule parts over two of the surface's atoms (the etchant: HF; the proton's relay: HF; the atoms to which its halves are drawn: a cation and OH)", "what_changes": "the surface and its site", "here": "hydroxylated rutile SnO₂(110), with 4.7 terminal OH and 4.7 bridging OH per nm²; Sn and OH"}], "method": {"slab": "The slab was cut from the bulk crystal, with 4 trilayers, of which the lowest 2 are held. Water was split on it, at places that were sought with the learned potential PET-MAD and ranked in r²SCAN+rVV10. Its back has the same ending, which is held too. For this record DFT relaxed all but the 90 held atoms of the slab's 180 (Sn₄₈H₂₄O₁₀₈), in a periodic cell of 11.71 by 11.71 Å at 70° (1.29 nm²) that is 30 Å high. The cell's sides and the held atoms' places were set beforehand, with our DFT code, another plane-wave PAW code.", "dft": "Plane-wave PAW DFT in VASP 6.6.1, with a cutoff of 500 eV, the Γ point alone, Gaussian smearing of 0.01 eV and a dipole correction. Each gas is one molecule in a box, at the same cutoff. The PAW datasets are VASP's F_GW_new, H_GW, O_GW_new and Sn_d, whose projectors are applied in real space on slabs. Structures were converged on r²SCAN+rVV10's own forces, to 0.03 eV/Å unless a doubt says otherwise, by our optimiser, in which a learned potential only chooses the next point. Each energy is then a single point from a fresh start, with its total moment held at a whole number. Where a closed shell on a slab had orbitals that polarise easily, or a narrow gap, a start with opposed moments was tried too, and a triplet if that won, if the gap was narrow or, in r²SCAN+rVV10, if one atom had filled and empty levels close together. A molecule with a small gap was tried at other total moments. Other methods began from r²SCAN+rVV10's moments, and on a slab kept an open shell's total. The lowest state is given, and that search can miss a lower one. The values in HSE06-D3(BJ), rev-vdW-DF2 and RPBE are such single points on r²SCAN+rVV10's structures, and not those methods' own minima or saddles. RPBE has no dispersion term, so can put a state that dispersion binds, as it does a large adsorbed molecule, far too high. Short launches in RPBE start each run, seed its spins, and print the charges of r²SCAN+rVV10's orbitals, which they then hold still. Their energies and forces, of which VASP can warn, aren't used. HSE06's exact exchange is on VASP's coarser grid (PRECFOCK = Fast), which by an estimate puts about 1% of such cases off by 0.02 to 0.05 eV, or over 10% of a small value.", "search": "Paths were searched with the potential PET-MAD (PET-MAD-S 1.6, learned from r²SCAN without spin), with D3(BJ) added. From 9 choices of reacting atoms it relaxed 173 poses with the bonds half made, tried to climb from 25 of them to saddles, and drove the bonds from 16 other starts, and found 19 paths, repeats included. The choices were of these sorts: over two bonded atoms; over two atoms that aren't bonded. 2 of the lowest paths were then tried in DFT. The record gives one that runs downhill from the gas if there is one, and otherwise the lowest, preferring those without side reactions. Each saddle has a negative curvature in DFT, and was followed down on both sides. A lower path, or another reaction altogether, may exist. Any barrier between the gas and the path's start wasn't searched for in DFT. Beside those counts, a second search from 32 new starts, with another learned potential, offered DFT two further paths. The lowest product was also sought by a second search, from new starts.", "zero_point_terms": "They are harmonic, from the vibrations of 12 atoms at and around the reacting bonds, with all the others held. DFT's are from central differences of 0.03 Å, which soften the turning of an X–H, so that a free H₂'s or HF's reads up to about 200i cm⁻¹. "}, "known_errors": ["This sort of step hasn't been checked against measurements. Where 17 saddles from the same search were set against experiments, mostly for small molecules on silicon and metals, r²SCAN+rVV10's energy from the gas was off by 0.38 eV on average (70% of their mean size), and too low in 16. These checks, and any counts of repeated searches, are from calculations in our DFT code, another code. The quickest 26 of 28 steps that were searched afresh in both codes had the same sort of outcome, though in one a search found only a part of the path. Their r²SCAN+rVV10 barriers and other energies differed by a mean 0.018 eV (under 2%), and by at most 0.05 eV but for two reaction energies (0.13 and 0.28 eV), whose searches probably found different products. The other 2 weren't compared.", "In a random 44 steps with a whole barrier, a harder search from another seed moved that by a mean 0.04 eV (3%), and lowered no highest saddle by over 0.05 eV, but in two it found only a barrier 0.3 or 0.5 eV (5 or 48%) higher. Of eight with a partial or stray path, it lowered one by 1.05 eV (75% of those barriers' mean). Of 11 with no barrier, it gave a saddle in one. ", "Energies are electronic ones, extrapolated to no smearing, with no zero-point, thermal or entropy terms and no spin–orbit coupling. They hold for this slab and coverage, and the slab's size wasn't varied for this case."], "doubts": ["Binding on this face changes with the number of layers. On the bare slab, split water is bound about 0.1 eV (6%) more weakly than with five or six."], "reacting_bonds": {"mechanism_searched": "The molecule's F goes to Sn. Its H goes to OH, which leaves as H₂O. The proton goes by way of a second HF, which takes it and gives up one of its own.", "site_and_mechanism": "over two bonded atoms", "bonds_to_form": ["Sn139–F181", "F183–H182", "O169–H184"], "bonds_to_break": ["F181–H182", "F183–H184"], "bonds_free_to_break_or_stay": ["O169–Sn139"]}, "outcome": "One saddle was found on the path. The step's largest rise is from the path's end to the products apart.", "values": [{"quantity": "barrier", "definition": "The energy of the saddle less that of the path's start.", "eV": {"r²SCAN+rVV10": 0.77, "HSE06-D3(BJ)": 0.89, "rev-vdW-DF2": 0.77, "RPBE": 1.1}, "agreement": "The slab's 3 methods with dispersion span 0.12 eV, or 16% of r²SCAN+rVV10's value.", "zero_point_term_to_add_eV": {"r²SCAN+rVV10": 0.02}}, {"quantity": "saddle's energy from the gas", "definition": "The energy of the saddle less that of the reactants apart. It's negative where the saddle lies below the gas's level.", "eV": {"r²SCAN+rVV10": -0.51, "HSE06-D3(BJ)": -0.28, "rev-vdW-DF2": -0.37, "RPBE": 0.47}, "agreement": "The slab's 3 methods with dispersion agree on the sign, and span 0.23 eV, or 45% of r²SCAN+rVV10's value. RPBE, without dispersion, has the opposite sign to r²SCAN+rVV10.", "zero_point_term_to_add_eV": {"r²SCAN+rVV10": 0.17}}, {"quantity": "reverse barrier", "definition": "The energy of the saddle less that of the path's end.", "eV": {"r²SCAN+rVV10": 0.99, "HSE06-D3(BJ)": 1.09, "rev-vdW-DF2": 0.92, "RPBE": 1.3}, "agreement": "The slab's 3 methods with dispersion span 0.17 eV, or 17% of r²SCAN+rVV10's value.", "zero_point_term_to_add_eV": {"r²SCAN+rVV10": -0.03}}, {"quantity": "largest rise", "definition": "Each method's own largest rise from one state to a later one, between the reactants and the products, among the states that it calculated. In r²SCAN+rVV10 it's from the path's end to the products apart.", "eV": {"r²SCAN+rVV10": 1.29, "HSE06-D3(BJ)": 1.19, "rev-vdW-DF2": 1.11, "RPBE": 1.1}, "agreement": "The slab's 3 methods with dispersion span 0.18 eV, or 14% of r²SCAN+rVV10's value.", "zero_point_term_to_add_eV": {"r²SCAN+rVV10": -0.2}}, {"quantity": "adsorption energy", "definition": "The energy of the path's start less that of the reactants apart. It's negative where the gas binds, before it reacts. Only places near the reacting sites were searched.", "eV": {"r²SCAN+rVV10": -1.28, "HSE06-D3(BJ)": -1.17, "rev-vdW-DF2": -1.14, "RPBE": -0.63}, "agreement": "The slab's 3 methods with dispersion agree on the sign, and span 0.14 eV, or 11% of r²SCAN+rVV10's value. RPBE, without dispersion, has the same sign as r²SCAN+rVV10.", "zero_point_term_to_add_eV": {"r²SCAN+rVV10": 0.15}}, {"quantity": "reaction energy", "definition": "The energy of the products apart less that of the reactants apart. It's negative where the step releases energy. The surface after was relaxed from this path's end, and may not be in its lowest form.", "eV": {"r²SCAN+rVV10": -0.22, "HSE06-D3(BJ)": -0.17, "rev-vdW-DF2": -0.18, "RPBE": -0.31}, "agreement": "The slab's 3 methods with dispersion agree on the sign, and span 0.05 eV, or 23% of r²SCAN+rVV10's value. RPBE, without dispersion, has the same sign as r²SCAN+rVV10.", "zero_point_term_to_add_eV": {"r²SCAN+rVV10": 0.0}}, {"quantity": "reaction energy before anything leaves", "definition": "The energy of the path's end less that of the reactants apart.", "eV": {"r²SCAN+rVV10": -1.5, "HSE06-D3(BJ)": -1.37, "rev-vdW-DF2": -1.29, "RPBE": -0.83}, "agreement": "The slab's 3 methods with dispersion agree on the sign, and span 0.21 eV, or 14% of r²SCAN+rVV10's value. RPBE, without dispersion, has the same sign as r²SCAN+rVV10.", "zero_point_term_to_add_eV": {"r²SCAN+rVV10": 0.2}}, {"quantity": "desorption energy of what leaves", "definition": "The energy of the products apart less that of the path's end. It includes the surface's relaxation afterwards, and no barrier to it was searched for.", "eV": {"r²SCAN+rVV10": 1.29, "HSE06-D3(BJ)": 1.19, "rev-vdW-DF2": 1.11, "RPBE": 0.52}, "agreement": "The slab's 3 methods with dispersion agree on the sign, and span 0.18 eV, or 14% of r²SCAN+rVV10's value. RPBE, without dispersion, has the same sign as r²SCAN+rVV10.", "zero_point_term_to_add_eV": {"r²SCAN+rVV10": -0.2}}], "rate_constants": {"about": "log₁₀ of rates in s⁻¹ over one saddle at one site, by harmonic transition-state theory. Each takes its method's energies, and r²SCAN+rVV10's quantum vibrations of the atoms that the zero-point terms cover, with those under 50 cm⁻¹ raised to that. The spread is that of the methods with dispersion. It isn't the whole error, since tunnelling, other paths, anharmonic motion and the other atoms' entropy are left out. None is given where a barrier is too low for the theory, or from a molecule that the method binds by under 3kT. They haven't been checked against measurements, and aren't rates of growth or etching.", "tables": [{"of": "From the path's start over the saddle. The molecule can desorb instead, so this doesn't rank gases by how readily they react. The products lie above this saddle, so the whole step can be far slower.", "rates": [{"celsius": 25, "log10_per_second": {"r²SCAN+rVV10": -1.3, "HSE06-D3(BJ)": -3.4, "rev-vdW-DF2": -1.5, "RPBE": -7.0}, "spread_in_decades": 2.1}, {"celsius": 250, "log10_per_second": {"r²SCAN+rVV10": 4.3, "HSE06-D3(BJ)": 3.1, "rev-vdW-DF2": 4.2, "RPBE": 1.0}, "spread_in_decades": 1.2}, {"celsius": 600, "log10_per_second": {"r²SCAN+rVV10": 7.2, "HSE06-D3(BJ)": 6.4, "rev-vdW-DF2": 7.1, "RPBE": 5.2}, "spread_in_decades": 0.8}]}, {"of": "Backwards from the path's end over the saddle. The molecule can desorb instead, so this doesn't rank gases by how readily they react.", "rates": [{"celsius": 25, "log10_per_second": {"r²SCAN+rVV10": -4.5, "HSE06-D3(BJ)": -6.2, "rev-vdW-DF2": -3.4, "RPBE": -9.7}, "spread_in_decades": 2.8}, {"celsius": 250, "log10_per_second": {"r²SCAN+rVV10": 2.3, "HSE06-D3(BJ)": 1.3, "rev-vdW-DF2": 2.9, "RPBE": -0.7}, "spread_in_decades": 1.6}, {"celsius": 600, "log10_per_second": {"r²SCAN+rVV10": 5.8, "HSE06-D3(BJ)": 5.2, "rev-vdW-DF2": 6.1, "RPBE": 4.0}, "spread_in_decades": 0.9}]}]}, "notes": ["A separate search over sites and conformers found no product of this equation alone that lies more than 0.05 eV below this path's."], "states": {"about": "All of these are r²SCAN+rVV10's, unless a key names another method. An atom's number is its place in the cell, and a bonded neighbour is any atom within about 1.3 times the sum of the covalent radii, which at a saddle can be a mere contact. Energies count from the surface before the step, with any arriving gas far away. An imaginary wavenumber is from DFT's curvature along a direction that the optimiser's model gave, so its size is roughly a lower limit. Stiff vibrations are the harmonic ones above 1300 cm⁻¹, of the atoms around the reacting bonds alone. A slab's gap and edges are those of the whole thin slab at its k-points, surface states and underside included, so they aren't the material's own. Where a molecule has no bound empty level, its LUMO is a state of its box. The dipole is the whole cell's, and is positive where its positive end is on top. Bader's charges are from VASP's smooth valence density, in basins that critic2 found, and in tests lay up to 0.23 e from those of our DFT code (about 6% of Si's, and 10% of H's). ", "in_order": [{"state": "the surface before the step", "is": "a minimum", "lengths_Å": {"O169–Sn139": 2.03}, "stiff_vibrations_per_cm": [3701], "bonded_neighbours_Å": {"O169": "H176 0.97, Sn139 2.03"}, "bader_charges_e": {"Sn139": 2.56, "O169": -1.27}, "gap_eV": {"r²SCAN+rVV10": 2.29, "HSE06-D3(BJ)": 3.36}, "band_edges_from_the_vacuum_eV": {"r²SCAN+rVV10": {"highest_filled": -7.49, "lowest_empty": -5.2}, "HSE06-D3(BJ)": {"highest_filled": -8.41, "lowest_empty": -5.05}}, "dipole_e_Å": -0.01}, {"state": "the first arriving gas", "is": "a molecule of HF", "lengths_Å": {"F181–H182": 0.92}, "stiff_vibrations_per_cm": [4055], "bonded_neighbours_Å": {"F181": "H182 0.92", "H182": "F181 0.92"}, "bader_charges_e": {"F181": -0.77, "H182": 0.77}, "homo_lumo_gap_eV": {"r²SCAN+rVV10": 9.72, "HSE06-D3(BJ)": 10.73}}, {"state": "the second arriving gas", "is": "a molecule of HF", "lengths_Å": {"F183–H184": 0.92}, "stiff_vibrations_per_cm": [4055], "bonded_neighbours_Å": {"F183": "H184 0.92", "H184": "F183 0.92"}, "bader_charges_e": {"F183": -0.77, "H184": 0.77}, "homo_lumo_gap_eV": {"r²SCAN+rVV10": 9.72, "HSE06-D3(BJ)": 10.73}}, {"state": "the path's start", "is": "a minimum", "energy_eV": -1.28, "lengths_Å": {"Sn139–F181": 5.25, "F183–H182": 1.64, "O169–H184": 1.34, "F181–H182": 0.94, "F183–H184": 1.05, "O169–Sn139": 2.08}, "stiff_vibrations_per_cm": [1360, 1919, 3530, 3563], "bonded_neighbours_Å": {"O169": "H176 0.98, Sn139 2.08", "F181": "H182 0.94", "H182": "F181 0.94", "F183": "H184 1.05", "H184": "F183 1.05"}, "bader_charges_e": {"Sn139": 2.57, "O169": -1.3, "F181": -0.83, "H182": 0.81, "F183": -0.8, "H184": 0.73, "sum over the atoms from the gas": -0.1}, "gap_eV": {"r²SCAN+rVV10": 2.27, "HSE06-D3(BJ)": 3.33}, "dipole_e_Å": -0.36}, {"state": "the saddle", "is": "a saddle", "energy_eV": -0.51, "lengths_Å": {"Sn139–F181": 2.51, "F183–H182": 1.24, "O169–H184": 1.02, "F181–H182": 1.06, "F183–H184": 1.46, "O169–Sn139": 2.35}, "angles_deg": {"H182–F181–Sn139": 109, "O169–Sn139–F181": 61, "F181–H182–F183": 163, "H184–F183–H182": 76, "F183–H184–O169": 162, "Sn139–O169–H184": 110}, "stiff_vibrations_per_cm": [1438, 1580, 1848, 2762, 3277], "bonded_neighbours_Å": {"O169": "H176 0.99, H184 1.02, Sn139 2.35", "F181": "H182 1.06, Sn139 2.51", "H182": "F181 1.06, F183 1.24", "F183": "H182 1.24", "H184": "O169 1.02"}, "bader_charges_e": {"Sn139": 2.57, "O169": -1.33, "F181": -0.8, "H182": 0.74, "F183": -0.78, "H184": 0.69}, "gap_eV": {"r²SCAN+rVV10": 2.27, "HSE06-D3(BJ)": 3.34}, "dipole_e_Å": -0.22}, {"state": "the path's end", "is": "a minimum", "energy_eV": -1.5, "lengths_Å": {"Sn139–F181": 2.0, "F183–H182": 0.97, "O169–H184": 0.97, "F181–H182": 1.42, "F183–H184": 2.1, "O169–Sn139": 4.18}, "stiff_vibrations_per_cm": [1666, 3032, 3599, 3725], "bonded_neighbours_Å": {"O169": "H184 0.97, H176 0.97", "F181": "Sn139 2.00", "H182": "F183 0.97", "F183": "H182 0.97", "H184": "O169 0.97"}, "bader_charges_e": {"Sn139": 2.62, "O169": -1.3, "F181": -0.77, "H182": 0.77, "F183": -0.8, "H184": 0.66}, "gap_eV": {"r²SCAN+rVV10": 2.29, "HSE06-D3(BJ)": 3.35}, "dipole_e_Å": -0.21}, {"state": "the surface after the step", "is": "a minimum", "lengths_Å": {"Sn139–F181": 1.99}, "bonded_neighbours_Å": {"F181": "Sn139 1.99"}, "bader_charges_e": {"Sn139": 2.6, "F181": -0.76}, "gap_eV": {"r²SCAN+rVV10": 2.26, "HSE06-D3(BJ)": 3.33}, "band_edges_from_the_vacuum_eV": {"r²SCAN+rVV10": {"highest_filled": -7.66, "lowest_empty": -5.4}, "HSE06-D3(BJ)": {"highest_filled": -8.59, "lowest_empty": -5.25}}, "dipole_e_Å": -0.15}, {"state": "the first leaving gas", "is": "a molecule of HF", "lengths_Å": {"F183–H182": 0.92}, "stiff_vibrations_per_cm": [4047], "bonded_neighbours_Å": {"H182": "F183 0.92", "F183": "H182 0.92"}, "bader_charges_e": {"H182": 0.77, "F183": -0.76}, "homo_lumo_gap_eV": {"r²SCAN+rVV10": 9.72, "HSE06-D3(BJ)": 10.72}}, {"state": "the second leaving gas", "is": "a molecule of H₂O", "lengths_Å": {"O169–H184": 0.96}, "stiff_vibrations_per_cm": [1636, 3784, 3888], "bonded_neighbours_Å": {"O169": "H184 0.96, H176 0.96", "H184": "O169 0.96"}, "bader_charges_e": {"O169": -1.24, "H184": 0.61}, "homo_lumo_gap_eV": {"r²SCAN+rVV10": 7.2, "HSE06-D3(BJ)": 7.96}}]}, "structures": {"about": "Positions in Å of the reacting groups and the atoms that hold them, with the vacuum along +z. The minima and saddles are r²SCAN+rVV10's. The slab is periodic in its plane, so two bonded atoms may be printed a cell apart."}, "run_times": ["search for the step's paths with the learned potential PET-MAD and D3(BJ) (184 atoms): 7,263 s on 16 vCPUs (AMD EPYC).", "starts for a second search with the learned potential PET-MAD and D3(BJ) (184 atoms): 737 s on 8 vCPUs (AMD EPYC).", "searches for saddles and their ends with a learned potential, and not DFT (184 atoms): 156 s on one shared H100.", "single points on a second search's paths with the learned potential PET-MAD and D3(BJ) (184 atoms): 362 s on 4 vCPUs (AMD EPYC).", "r²SCAN+rVV10 relaxation in VASP, with the learned potential PET-MAD choosing the steps, 11 runs (179 to 184 atoms): 553 to 2,626 s each on 32 vCPUs (AMD EPYC).", "r²SCAN+rVV10 single point in VASP, after a rough start in RPBE, 14 runs (179 to 184 atoms): 441 to 1,454 s each on 32 vCPUs (AMD EPYC, Intel Xeon).", "r²SCAN+rVV10 relaxation of a molecule in VASP, with the learned potential PET-MAD choosing the steps, 3 runs (2 to 3 atoms): 76 to 112 s each on 8 vCPUs (AMD EPYC).", "r²SCAN+rVV10 single point of a molecule in VASP, after a rough start in RPBE, 3 runs (2 to 3 atoms): 94 to 118 s each on 8 vCPUs (AMD EPYC).", "r²SCAN+rVV10 search for saddles and their ends in VASP, with the learned potential PET-MAD choosing the steps (184 atoms): 6,424 s on 32 vCPUs (Intel Xeon).", "search for the lowest product with the learned potential PET-MAD and D3(BJ), 2 runs (182 to 184 atoms): 401 to 419 s each on 16 vCPUs (Intel Xeon).", "first guesses at the step's saddles with the learned potential PET-MAD and D3(BJ) (182 atoms): 390 s on 16 vCPUs (Intel Xeon).", "relaxations with a learned potential, and not DFT (179 atoms): 33 s on one shared H100.", "checks of the proposed structures with the learned potential PET-MAD and D3(BJ) (182 atoms): 64 s on 8 vCPUs (AMD EPYC).", "relaxations with the learned potential PET-MAD and D3(BJ) (179 atoms): 66 s on 8 vCPUs (AMD EPYC).", "rev-vdW-DF2 single point of a molecule in VASP, after a rough start in RPBE, 3 runs (2 to 3 atoms): 34 to 40 s each on 8 vCPUs (AMD EPYC).", "RPBE single point of a molecule in VASP, after a rough start in RPBE, 3 runs (2 to 3 atoms): 20 to 55 s each on 8 vCPUs (AMD EPYC, Intel Xeon).", "HSE06-D3(BJ) single point of a molecule in VASP, after a rough start in RPBE, 3 runs (2 to 3 atoms): 30 to 86 s each on 8 vCPUs (AMD EPYC, Intel Xeon).", "rev-vdW-DF2 single point in VASP, after a rough start in RPBE, 5 runs (179 to 184 atoms): 488 to 610 s each on 16 vCPUs (AMD EPYC, Intel Xeon).", "RPBE single point in VASP, after a rough start in RPBE, 5 runs (179 to 184 atoms): 420 to 589 s each on 16 vCPUs (AMD EPYC).", "HSE06-D3(BJ) single point in VASP, after a rough start in RPBE, 5 runs (179 to 184 atoms): 1,833 to 2,721 s each on 32 vCPUs (AMD EPYC, Intel Xeon).", "r²SCAN+rVV10 force constants by finite differences in VASP, 5 runs (179 to 184 atoms): 7,769 to 17,416 s each on 32 vCPUs (AMD EPYC, Intel Xeon).", "r²SCAN+rVV10 force constants by finite differences in VASP, 3 runs (2 to 3 atoms): 263 to 1,363 s each on 8 vCPUs (AMD EPYC, Intel Xeon)."]}